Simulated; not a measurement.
{"formula": "Ni5PtAl2", "space_group": "Pbam", "property": "Bader charges", "method": {"name": "r²SCAN, with Bader's analysis of the density", "program": "our DFT code", "known_error": "In our tests on over 100 crystals, our DFT code's and VASP's mean charges of an element differed by 0.01 e in the median, and by about 0.3 e at most, in perchlorates, where our DFT code's match a calculation with all the electrons."}, "notes": ["Sites are numbered by element in the order of the structure's list, and are given only where an element's atoms differ by 0.05 e or more.", "A Bader charge is not an oxidation state: in a salt it's usually smaller, and in an alloy it also counts how the atoms share the space.", "Our own script averages the atoms' charges, and gives any maximum of the density on a bond between two like atoms of a non-metal or metalloid to those atoms.", "Electrons between the atoms, as in an electride, count as an atom's unless the density has a maximum there.", "The values leave out spin–orbit coupling.", "The remaining notes are on the crystal's structure and ground state.", "r²SCAN can give a metal moments that are too large, or that the real one lacks, and can choose the wrong order."], "structure": {"cell": {"a": 5.123, "b": 10.228, "c": 3.562}, "sites": [["Ni", "2a", 0, 0, 0], ["Ni", "4g", 0.0073, 0.2469, 0], ["Ni", "4h", 0.2371, 0.8695, 0.5], ["Pt", "2c", 0, 0.5, 0], ["Al", "4h", 0.2477, 0.1277, 0.5]], "relaxed_in": "r²SCAN", "starting_structure": "a calculated one from the Alexandria database"}, "values": {"mean_charges_e": {"Ni": -0.48, "Pt": -1.71, "Al": 2.06}, "charges_of_unlike_sites_e": {"Ni1": -0.42, "Ni2": -0.54, "Ni3": -0.46}, "mean_basin_volumes_Å3": {"Ni": 12.6, "Pt": 20.3, "Al": 5.1}}, "ground_state": {"method": "r²SCAN", "program": "our DFT code", "energy_above_hull_meV_per_atom": 8, "magnetic_order": "ferromagnetic"}, "run_times": {"this_property": ["Our DFT code, r²SCAN single point with Bader charges (16 atoms, 512 k-points, spin-polarised): 67 s on 16 vCPUs (AMD EPYC)."]}}